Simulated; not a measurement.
{"formula": "K3FeS3", "space_group": "P2_1/c", "property": "band gap", "method": {"name": "HSE06, without phonons or spin–orbit coupling", "program": "dft", "known_error": "In our tests on 44 magnetic insulators of 3d metals, HSE06 missed the measured gap, mostly an edge of absorption, by 0.7 eV on average, and was usually too wide."}, "notes": ["Whether the gap is direct is judged in the zone of the magnetic cell, which is twice as large as the crystal's primitive cell and folds its bands.", "HSE06 can open a false gap in a magnetic chalcogenide, pnictide or intermetallic compound of V, Cr, Fe, Co or Ni that is really a metal, or make a real gap far too wide: in one of our tests three times the measured one.", "Excitations within a partly filled d shell can absorb light far below this gap.", "The remaining notes are on the crystal's structure and ground state.", "r²SCAN+rVV10 can choose the wrong magnetic order, or give one to a crystal that really has none."], "structure": {"cell": {"a": 7.672, "b": 12.327, "c": 9.96, "beta": 127.49}, "sites": [["K", "4e", 0.1132, 0.133, 0.479], ["K", "4e", 0.1463, 0.0763, 0.8925], ["K", "4e", 0.3747, 0.6871, 0.5793], ["Fe", "4e", 0.4385, 0.0565, 0.3465], ["S", "4e", 0.1447, 0.1671, 0.1891], ["S", "4e", 0.352, 0.6132, 0.8776], ["S", "4e", 0.374, 0.5496, 0.2589]], "relaxed_in": "r²SCAN+rVV10", "starting_structure": "a calculated one from the Materials Project"}, "values": {"band_gap_eV": 2.89, "gap_type": "direct", "least_direct_gap_eV": 2.89}, "ground_state": {"method": "r²SCAN+rVV10", "program": "dft", "energy_above_hull_meV_per_atom": 0, "band_gap_eV": 1.7, "magnetic_order": "antiferromagnetic"}, "run_times": {"this_property": ["HSE06 single point with band energies (56 atoms, 4 k-points, bands at 3 k-points, spin-polarised): 2.7 min on 32 vCPUs (AMD EPYC)."]}}